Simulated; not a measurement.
{"formula": "SiS2", "space_group": "C2", "property": "electric field gradients and quadrupole couplings", "method": {"name": "r²SCAN+rVV10", "program": "dft", "known_error": "In our tests on 74 crystals, 83 quadrupole couplings of various elements lay typically 10% from the measured ones, and within 25% four times in five, though small ones can be far off."}, "notes": ["The gradients are for atoms at rest. Vzz is the tensor's principal value of largest size. A coupling is the size of eQVzz/h, for the isotope's tabulated quadrupole moment Q (Stone, IAEA, INDC(NDS)-0833, 2021). A site's number counts its element's sites in the structure's order.", "The remaining notes are on the crystal's structure and ground state.", "The crystal lies 75 meV per atom above another structure of this formula, one from the Materials Project in space group P2_1/c, whose strongest bonds, judged by their lengths, form layers.", "The gap in r²SCAN+rVV10 is typically 20 to 30% too narrow, by our tests."], "caution": "Some of these results are doubtful; see the notes after them.", "values": {"sites": {"Si1": {"Vzz_1e21_V_per_m2": 0.82, "asymmetry": 0.99}, "Si2": {"Vzz_1e21_V_per_m2": 0.93, "asymmetry": 0.87}, "S1": {"Vzz_1e21_V_per_m2": -15.8, "asymmetry": 0.58, "Vzz_axis": "along a", "isotope": "33S", "quadrupole_coupling_size_MHz": 26.5, "highest_NQR_line_MHz": 14.0}, "S2": {"Vzz_1e21_V_per_m2": -15.3, "asymmetry": 0.51, "Vzz_axis": "at 85° to its shortest bond (to Si)", "isotope": "33S", "quadrupole_coupling_size_MHz": 25.7, "highest_NQR_line_MHz": 13.4}, "S3": {"Vzz_1e21_V_per_m2": 13.8, "asymmetry": 0.97, "isotope": "33S", "quadrupole_coupling_size_MHz": 23.1, "highest_NQR_line_MHz": 13.3}, "S4": {"Vzz_1e21_V_per_m2": -15.6, "asymmetry": 0.73, "Vzz_axis": "at 88° to its shortest bond (to Si)", "isotope": "33S", "quadrupole_coupling_size_MHz": 26.2, "highest_NQR_line_MHz": 14.2}, "S5": {"Vzz_1e21_V_per_m2": -13.8, "asymmetry": 0.73, "Vzz_axis": "at 83° to its shortest bond (to Si)", "isotope": "33S", "quadrupole_coupling_size_MHz": 23.2, "highest_NQR_line_MHz": 12.6}}}, "structure": {"cell": {"a": 10.353, "b": 7.689, "c": 8.401, "beta": 114.53}, "sites": [["Si", "4c", 0.071, 0, 0.2212], ["Si", "4c", 0.1661, 0.1691, 0.6226], ["S", "2a", 0, 0.1732, 0], ["S", "2b", 0, 0.3509, 0.5], ["S", "4c", 0.1559, 0.7672, 0.1556], ["S", "4c", 0.109, 0.9381, 0.7242], ["S", "4c", 0.2534, 0.6101, 0.5662]], "relaxed_in": "r²SCAN+rVV10", "starting_structure": "a calculated one from the Open Quantum Materials Database"}, "ground_state": {"method": "r²SCAN+rVV10", "program": "dft", "energy_above_hull_meV_per_atom": 75, "magnetic_order": "none"}, "notes_on_the_results": {"notes": ["By Löwdin's projections, S1's p orbital along the axis of Vzz holds 1.81 electrons, and the two across it 1.38 each on average; S2's p orbital along the axis of Vzz holds 1.79 electrons, and the two across it 1.37 each on average; S4's p orbital along the axis of Vzz holds 1.79 electrons, and the two across it 1.39 each on average. These counts move charge from anions to cations, so they compare only between sites with like neighbours, and to about 0.03 electron. In our tests such counts followed large changes of a gradient, but not always those of about 10%.", "Where the asymmetry is near 1, Vzz's sign and axis say little.", "The remaining notes are on the crystal's structure and ground state.", "The crystal's relaxation moved far from the starting structure.", "Another structure of this formula, a measured one (COD 1010272) in space group Ibam, whose strongest bonds, judged by their lengths, form chains, lies 69 meV per atom below the crystal."]}, "run_times": {"this_property": ["r²SCAN+rVV10 single point with electric field gradients (12 atoms, 144 k-points): 11 s on 16 vCPUs (AMD EPYC).", "r²SCAN+rVV10 single point (12 atoms, 144 k-points): 14 s on 16 vCPUs (AMD EPYC).", "Together these used 6.7 vCPU-minutes."]}}